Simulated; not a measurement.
{"formula": "TaFe2Pd8", "space_group": "C2/m", "property": "Bader charges", "method": {"name": "r²SCAN, with Bader's analysis of the density", "program": "our DFT code", "known_error": "In our tests on over 100 crystals, our DFT code's and VASP's mean charges of an element differed by 0.01 e in the median, and by about 0.3 e at most, in perchlorates, where our DFT code's match a calculation with all the electrons."}, "notes": ["Sites are numbered by element in the order of the structure's list, and are given only where an element's atoms differ by 0.05 e or more.", "A Bader charge is not an oxidation state: in a salt it's usually smaller, and in an alloy it also counts how the atoms share the space.", "Our own script averages the atoms' charges, and gives any maximum of the density on a bond between two like atoms of a non-metal or metalloid to those atoms.", "Electrons between the atoms, as in an electride, count as an atom's unless the density has a maximum there.", "The values leave out spin–orbit coupling.", "The remaining notes are on the crystal's structure and ground state.", "r²SCAN puts the magnetic metals Cr, Fe and Co too low in energy beside many of their compounds, so one that has been made can seem unstable, most of all where that element is among its competing phases.", "r²SCAN can give a metal moments that are too large, or that the real one lacks, and can choose the wrong order."], "structure": {"cell": {"a": 13.829, "b": 3.947, "c": 6.235, "beta": 108.06}, "sites": [["Ta", "2a", 0, 0, 0], ["Fe", "4i", 0.2796, 0, 0.3519], ["Pd", "4i", 0.1034, 0, 0.4548], ["Pd", "4i", 0.1806, 0, 0.9189], ["Pd", "4i", 0.3581, 0, 0.8076], ["Pd", "4i", 0.4575, 0, 0.2694]], "relaxed_in": "r²SCAN", "starting_structure": "a calculated one from the Alexandria database"}, "values": {"mean_charges_e": {"Ta": 1.65, "Fe": 0.77, "Pd": -0.4}, "charges_of_unlike_sites_e": {"Pd1": -0.42, "Pd2": -0.37, "Pd3": -0.45, "Pd4": -0.36}, "mean_basin_volumes_Å3": {"Ta": 12.7, "Fe": 10.9, "Pd": 15.9}}, "ground_state": {"method": "r²SCAN", "program": "our DFT code", "energy_above_hull_meV_per_atom": 38, "magnetic_order": "ferromagnetic"}, "run_times": {"this_property": ["Our DFT code, r²SCAN single point with Bader charges (11 atoms, 640 k-points, spin-polarised): 61 s on 16 vCPUs (AMD EPYC)."]}}